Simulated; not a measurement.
{"formula": "Co2Ni3Cu", "space_group": "P4/mmm", "property": "magnetic ground state among collinear orders", "method": {"name": "r²SCAN", "program": "dft", "known_error": "On metals of V to Ni other than oxides and halides in our tests, it told rightly whether a magnet has a net moment or is an antiferromagnet in 82 of 96, made strong magnets' net moments 14% too large on average, and gave moments to 13 of 22 that have no magnetic order. Its competing phases and elements may have used any of our builds. Put on one zero, their energies agreed within 0.13 meV per atom in nine of ten, but about one magnetic run in fifty ended in another state."}, "notes": ["The moments are spins alone, and a site's is that within a sphere whose radius is about 0.4 of its atom's shortest bond.", "A label such as Ni1 counts that element's sites, in the structure's order.", "Moments that are too large can reverse the polarisation's sign, as they do in iron.", "r²SCAN puts the magnetic metals Cr, Fe and Co too low in energy beside many of their compounds, so one that has been made can seem unstable, most of all where that element is among its competing phases.", "In our tests r²SCAN made most magnetic metals' net moments too large, a few by over half. A weak moment can be several times too large, and even a large one may not be real."], "caution": "Some of these results are doubtful; see the notes after them.", "structure": {"cell": {"a": 2.462, "c": 10.606}, "sites": [["Co", "2g", 0, 0, 0.1678], ["Ni", "1c", 0.5, 0.5, 0], ["Ni", "2h", 0.5, 0.5, 0.3295], ["Cu", "1b", 0, 0, 0.5]], "relaxed_in": "r²SCAN", "starting_structure": "a calculated one from the Alexandria database"}, "values": {"magnetic_order": "ferromagnetic", "kind_of_order_is_decided_in_this_method": true, "net_moment_μB_per_formula_unit": 5.63, "magnetisation_T": 1.02, "site_moments_μB": {"Co": 2.0, "Ni1": 0.81, "Ni2": 0.64}, "spin_polarisation_at_fermi_level_percent": -60, "list_of_orders": [{"order": "parallel spins", "energy_meV_per_magnetic_atom": 0}, {"order": "spins opposed in none of the Co–Co pairs at 2.46 Å, none of the Ni1–Ni1 pairs at 2.46 Å, none of the Co–Co pairs at 3.56 Å and all at 7.05 Å", "energy_meV_per_magnetic_atom": 6.8}, {"order": "spins opposed in none of the Co–Co pairs at 2.46 Å, all at 3.56 Å and all at 7.05 Å (0.1 μB on Ni)", "energy_meV_per_magnetic_atom": 55}, {"order": "spins opposed in all of the Co–Co pairs at 2.46 Å, all of the Ni1–Ni1 pairs at 2.46 Å, all of the Co–Co pairs at 3.56 Å and none at 7.05 Å (0.2 μB on Ni)", "energy_meV_per_magnetic_atom": 184}]}, "ground_state": {"method": "r²SCAN", "program": "dft", "energy_above_hull_meV_per_atom": 30}, "notes_on_the_results": {"notes": ["By their coarse meshes of k-points, the list's energies can be several meV off.", "The polarisation is averaged over about 0.1 eV, and is negative since it favours the minority spin.", "This is the lowest state found from 16 collinear starts. The list's distances and energies, per Co or Ni atom, are from rougher runs with fewer k-points, on the structure relaxed from parallel spins. With the two compared states relaxed and with the full k-points, the best other state lies 5.5 meV per Co or Ni atom higher. The list leaves out further states, from +136 up."]}}